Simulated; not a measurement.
{"subject": "GaAs with B on 3.12% of the Ga sites (6.9×10²⁰ cm⁻³)", "series": ["Dopants on 3.12% of the Ga sites of GaAs (6.9×10²⁰ cm⁻³)", "B on Ga in GaAs"], "host": {"name": "GaAs", "space_group": "F-43m", "conventional_vectors_ang": {"a": [5.668, 0.0, 0.0], "b": [0.0, 5.668, 0.0], "c": [0.0, 0.0, 5.668]}, "about": "Its lattice was relaxed beforehand in our DFT code, with r²SCAN.", "conduction_edge_at": "Γ", "valence_edge_at": "Γ"}, "cell": {"about": "One neutral dopant in a periodic cell with the undoped lattice, so the dopants form an ordered array, all of them substitutional, with no pairs, clusters or compensating defects. It doesn't show whether so much can be dissolved, or how much of it would be active in a real sample. In particular, one neutral dopant can't form a negative DX centre by taking another's electron.", "formula": "Ga31As32B", "nearest_dopants_apart_ang": 11.3, "vectors_ang": [[11.336, 0.0, 0.0], [0.0, 11.336, 0.0], [0.0, 0.0, 11.336]]}, "structure": {"method": "r²SCAN in VASP 6.6.1 (our patched build), on a k-mesh of 3×3×3, through Γ, with our own optimiser. PBEsol first relaxed 6 starts with no symmetry in a cell of 64 atoms: the dopant on its site, with its neighbours moved out or in, with a bond broken in either of two ways, and shaken. r²SCAN then relaxed the lowest few there, each with the symmetry that it nearly had, and the best once more with no symmetry and a bond stretched. A form with less symmetry is taken only if it's lower by about 0.03 eV. In r²SCAN, a dopant whose valence differs from the replaced atom's began with a moment, and unless one is given lost it, or was lower without it. A hybrid's own relaxation, which wasn't run, might trap a carrier that this leaves free.", "site": "Ga site, beside 4 As", "point_group": "-43m", "keeps_the_site's_symmetry": true, "dopant's_move_ang": 0.0, "bonds_ang": ["As 2.179", "As 2.179", "As 2.179", "As 2.179"], "the_replaced_atom's_bonds_ang": ["As 2.454", "As 2.454", "As 2.454", "As 2.454"], "atoms_near_the_dopant_ang": ["B 0.000 0.000 0.000", "As -1.258 1.258 -1.258", "As -1.258 -1.258 1.258", "As 1.258 1.258 1.258", "As 1.258 -1.258 -1.258", "Ga -0.013 2.779 2.779", "Ga 0.013 2.779 -2.779", "Ga 0.013 -2.779 2.779", "Ga -0.013 -2.779 -2.779", "Ga 2.779 -0.013 2.779", "Ga 2.779 0.013 -2.779", "Ga 2.779 2.779 -0.013", "Ga 2.779 -2.779 0.013", "Ga -2.779 0.013 2.779", "Ga -2.779 -0.013 -2.779", "Ga -2.779 2.779 0.013", "Ga -2.779 -2.779 -0.013"]}, "lattice_strain": {"method": "r²SCAN in VASP 6.6.1 (our patched build): the doped cell's stress, less the undoped cell's and corrected for the plane waves' cutoff and the forces left on its atoms, over the host's stiffness. This is the strain that would free the cell, to first order, averaged over the dopant's orientations. It includes the free carriers' own effect. The bands below are at the undoped lattice, and the gap's further change is the undoped host's under this strain, in r²SCAN.", "known_error": "Against measured lattices, for 17 dopants in Si, Ge, diamond, GaAs, GaSb and two oxides, the median error in the strain over the dopants' density was 0.25 Å³, or 9%, with every sign right, which passed our check. In those oxides, Nb's in SrTiO₃ was 1% too large, and Sn's in In₂O₃ 37% too small. It has no layered host.", "mean_linear_strain_percent": -0.481, "linear_strain_over_the_dopants'_density_ang3": -7.0, "gap's_further_change_eV": 0.115}, "bands": {"method": "Each method is a self-consistent run in VASP 6.6.1 (our patched build) on the structure above, with a Gaussian smearing of 0.08 eV and no spin–orbit coupling. Our own script unfolds its orbitals by projecting them on the host's Bloch states. A doped cell's band edge is where most of the weight of the host's edge state has gone, so the dopant's own states may lie in the gap beyond it. Where the dopant splits degenerate states, an edge or valley is the mean of those that fold onto one k-point of the cell. Changes are from the same cell with no dopant, and an edge's own shift is against the mean potential at the cores of the host's atoms beyond the dopant's neighbours. A share on an atom is that of the weight within all the atoms' spheres. Carriers count as free where over half of their orbital (or 35%, if that gives a whole number of them) lies on the host's few states nearest the edge, or nearly all on its nearest dozen, and the edge itself holds some. Two filled orbitals that share one such state evenly count as one. The plane waves reach 430 eV, with the PAW files As_GW, B_GW and Ga_d_GW. The array folds host states near the conduction edge onto each other, and the dopant's self-consistent potential mixes them. The scattering potential is the root-mean-square matrix element between those that first become nearly level, about 0.42 eV from the edge and 0.96 Å⁻¹ apart, times the cell's volume. Where a second band is nearly level at the same wavevector, the mean includes the element with it too, which may be zero by symmetry. In the Born approximation the rate of scattering between them goes as its square. It isn't a mobility, and says nothing of scattering between other states. It's left out where the dopant mixes them strongly with further levels.", "known_error": "For 11 isovalent dopants in tetrahedral hosts and In₂O₃, HSE06's change of gap, with the lattice free, always had the measured sign, and a median error of 0.02 eV, or 18% (15 to 34% in the meta-GGAs). It missed our check on the differences between one host's dopants. In our tests on F in ZnO and Al in Si, a cutoff of 620 eV with finer grids moved the meta-GGAs' change of gap, Fermi level and mass by at most 1%. For Al in 54 atoms of Si, a finer k-mesh moved HSE06's by 3%, 1% and under 1%. The array's shape matters. For 147 dopants in two shapes of cell, scaled to one concentration, r²SCAN's change of gap differed by a median of 0.012 eV (28% of it), and for one in ten by over 0.04 eV, or more than its own size. ", "HSE06, a screened hybrid": {"k_mesh": "2×2×2, shifted off Γ", "spin": "It was run without spin.", "outcome": "It gives no free carriers.", "undoped_gap_eV": 1.304, "gap_change_eV": -0.107, "conduction_edge": {"shift_eV": -0.106, "weight_kept_percent": 89, "on_the_dopant_percent": 3.3, "split_between": [{"shift_eV": -0.106, "weight_percent": 89}, {"shift_eV": 0.321, "weight_percent": 10}]}, "valence_edge": {"shift_eV": 0.001, "weight_kept_percent": 98, "on_the_dopant_percent": 0.5}, "gap_between_the_cell's_filled_and_empty_bands_at_the_k_points_run_eV": 1.196, "next_valleys": [{"band": "conduction", "at": "L", "from_the_edge_when_undoped_eV": 0.411, "change_eV": 0.052}], "conduction_band_at_the_level_that_one_electron_for_each_dopant_would_reach": {"slope_over_the_undoped_band's": 0.98, "at_each_pair_of_k_points": [0.98, 0.98, 0.98, 0.98], "with_only_the_seven_nearest_put_down_to_the_array": 0.97, "with_the_array's_own_slowing": 0.94, "weight_kept_percent": 86, "on_the_dopant_percent": 3.8, "mostly_in_its_shell": "s", "on_the_replaced_atom_when_undoped_percent": 1.9}, "scattering_potential_for_electrons_eV_ang3": 88.0}, "r²SCAN, a meta-GGA": {"k_mesh": "6×6×6, shifted off Γ", "spin": "It was run without spin.", "outcome": "It gives no free carriers.", "gap_change_eV": -0.106, "conduction_edge": {"shift_eV": -0.108, "weight_kept_percent": 89, "on_the_dopant_percent": 3.5, "split_between": [{"shift_eV": -0.108, "weight_percent": 89}, {"shift_eV": 0.32, "weight_percent": 10}]}, "valence_edge": {"shift_eV": -0.002, "weight_kept_percent": 98, "on_the_dopant_percent": 0.4}, "gap_between_the_cell's_filled_and_empty_bands_at_the_k_points_run_eV": 0.82, "next_valleys": [{"band": "conduction", "at": "L", "from_the_edge_when_undoped_eV": 0.409, "change_eV": 0.052}], "conduction_band_at_the_level_that_one_electron_for_each_dopant_would_reach": {"slope_over_the_undoped_band's": 0.98, "at_each_pair_of_k_points": [0.98, 0.98, 0.98, 0.98], "with_only_the_seven_nearest_put_down_to_the_array": 0.97, "with_the_array's_own_slowing": 0.94, "weight_kept_percent": 85, "on_the_dopant_percent": 3.9, "mostly_in_its_shell": "s", "on_the_replaced_atom_when_undoped_percent": 1.9}, "scattering_potential_for_electrons_eV_ang3": 87.0}, "TASK, a meta-GGA made for band gaps": {"k_mesh": "6×6×6, shifted off Γ", "spin": "It was run without spin.", "outcome": "It gives no free carriers.", "gap_change_eV": -0.156, "conduction_edge": {"shift_eV": -0.15, "weight_kept_percent": 82, "on_the_dopant_percent": 4.3, "split_between": [{"shift_eV": -0.15, "weight_percent": 82}, {"shift_eV": 0.25, "weight_percent": 16}]}, "valence_edge": {"shift_eV": 0.006, "weight_kept_percent": 98, "on_the_dopant_percent": 0.4}, "gap_between_the_cell's_filled_and_empty_bands_at_the_k_points_run_eV": 1.393, "next_valleys": [{"band": "conduction", "at": "L", "from_the_edge_when_undoped_eV": 0.337, "change_eV": 0.086}], "conduction_band_at_the_level_that_one_electron_for_each_dopant_would_reach": {"slope_over_the_undoped_band's": 0.99, "at_each_pair_of_k_points": [0.99, 0.99, 0.99, 0.99], "with_only_the_seven_nearest_put_down_to_the_array": 0.98, "with_the_array's_own_slowing": 0.94, "weight_kept_percent": 82, "on_the_dopant_percent": 4.3, "mostly_in_its_shell": "s", "on_the_replaced_atom_when_undoped_percent": 1.9}, "scattering_potential_for_electrons_eV_ang3": 100.0}, "LAK, a meta-GGA made for gaps and bonding": {"k_mesh": "6×6×6, shifted off Γ", "spin": "It was run without spin.", "outcome": "It gives no free carriers.", "gap_change_eV": -0.148, "conduction_edge": {"shift_eV": -0.146, "weight_kept_percent": 77, "on_the_dopant_percent": 4.5, "split_between": [{"shift_eV": -0.146, "weight_percent": 77}, {"shift_eV": 0.196, "weight_percent": 21}]}, "valence_edge": {"shift_eV": 0.001, "weight_kept_percent": 98, "on_the_dopant_percent": 0.4}, "gap_between_the_cell's_filled_and_empty_bands_at_the_k_points_run_eV": 1.266, "next_valleys": [{"band": "conduction", "at": "L", "from_the_edge_when_undoped_eV": 0.269, "change_eV": 0.093}], "conduction_band_at_the_level_that_one_electron_for_each_dopant_would_reach": {"slope_over_the_undoped_band's": 0.97, "at_each_pair_of_k_points": [0.98, 0.97, 0.97, 0.97], "with_only_the_seven_nearest_put_down_to_the_array": 0.96, "with_the_array's_own_slowing": 0.92, "weight_kept_percent": 83, "on_the_dopant_percent": 4.3, "mostly_in_its_shell": "s", "on_the_replaced_atom_when_undoped_percent": 1.9}, "scattering_potential_for_electrons_eV_ang3": 97.0}, "agreement": "The methods agree on the number of free carriers. At the undoped lattice the gap narrows in HSE06, r²SCAN, TASK and LAK."}, "run_times": ["PBEsol relaxation of a doped cell in VASP, 6 runs (64 atoms): 231 to 445 s each on 8 vCPUs (AMD EPYC, Intel Xeon).", "r²SCAN relaxation of a doped cell in VASP, 2 runs (64 atoms): 790 to 2,678 s each on 32 vCPUs (AMD EPYC, Intel Xeon).", "r²SCAN stress of the doped cell in VASP (64 atoms): 1,378 s on 32 vCPUs (AMD EPYC).", "r²SCAN stress of the undoped cell in VASP (64 atoms): 769 s on 32 vCPUs (AMD EPYC).", "r²SCAN bands of the doped cell in VASP (64 atoms): 985 s on 32 vCPUs (AMD EPYC).", "r²SCAN bands of the undoped cell in VASP (64 atoms): 1,124 s on 32 vCPUs (AMD EPYC).", "TASK bands of the doped cell in VASP (64 atoms): 1,373 s on 32 vCPUs (Intel Xeon).", "TASK bands of the undoped cell in VASP (64 atoms): 997 s on 32 vCPUs (AMD EPYC).", "LAK bands of the doped cell in VASP (64 atoms): 1,326 s on 32 vCPUs (AMD EPYC).", "LAK bands of the undoped cell in VASP (64 atoms): 998 s on 32 vCPUs (AMD EPYC).", "HSE06 bands of the doped cell in VASP (64 atoms): 6,300 s on 32 vCPUs (AMD EPYC).", "HSE06 bands of the undoped cell in VASP (64 atoms): 5,250 s on 32 vCPUs (Intel Xeon)."]}